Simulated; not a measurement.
{"formula": "Na2Pa2Te5", "space_group": "Cmce", "property": "orbital make-up of the electronic states", "method": {"name": "r²SCAN+rVV10, with Löwdin's projections of the states", "program": "our DFT code", "known_error": "In our tests on 61 crystals, our DFT code and VASP agreed within 0.05 eV on a centre and 1 point on a share nine times in ten, but another choice of orbitals often changes a share by 10 to 60% of itself, and typically moves a centre by 0.1 eV, or by 0.3 for an early metal's d and 0.7 for a metal's p."}, "notes": ["Our DFT code projects the states on free atoms' orbitals, made orthogonal by Löwdin's method, and our own script averages over energy, so counts and shares are approximate.", "A shell's centre is the mean energy of the middle 80% of its filled states, over all its element's atoms, and its marks are the means around their 10% and 90% points. Its count includes its share of the bonds, so a formally empty shell has one too.", "Energies are from the valence-band top, and states are counted down to −12 eV, or −17 for Pa 6d, Te 5s and Te 5p. A shell may have gaps between its marks, so its centre is a mean and needn't be a level. Weight in a distant band can pull a mark far out, and the centre too.", "In reality the 5f states of Pa are much changed by spin–orbit coupling and by correlation, which are left out, so their figures are only a rough guide.", "The shares of the highest filled and the lowest empty state are means over any states that are degenerate with them. Those within 0.3 eV can differ, since a flatter band nearby can outweigh that state.", "The rest of the states lies in shells that aren't named, such as most elements' outer s, or in no orbital, as between the atoms. Most metals' empty p shells aren't projected on, so their neighbours' counts and shares take in part of that weight.", "The d shell of Pa is wide enough to take in part of the neighbours' states, so its weight in the filled states can be too high.", "These states are calculated without spin–orbit coupling, which would split Te 5p, and could mix or swap the make-up of the band edges.", "The remaining notes are on the crystal's structure and ground state.", "Few compounds of Pa have been made, so a missing competing phase is likelier than usual.", "A partly filled 5f shell has several states in r²SCAN, and a calculation can end in one that is up to 0.1 eV per atom above the lowest, with another gap and another ranking of the magnetic orders. In our tests, r²SCAN's volumes for metals with moments on uranium, plutonium or americium ran from 6% too small to 15% too large.", "The ground state's moments on protactinium are the spins alone, without the orbital moments that spin–orbit coupling brings. The real moments on protactinium, and their order, may be quite different, and in many such metals they vanish.", "r²SCAN+rVV10 can choose the wrong magnetic order, or give one to a crystal that really has none."], "caution": "The crystal's structure or ground state is in some doubt; see the notes after the results.", "structure": {"cell": {"a": 15.676, "b": 8.4, "c": 8.421}, "sites": [["Na", "8d", 0.2009, 0, 0], ["Pa", "8f", 0, 0.1453, 0.3439], ["Te", "4a", 0, 0, 0], ["Te", "16g", 0.1294, 0.1519, 0.6479]], "relaxed_in": "r²SCAN+rVV10", "starting_structure": "a calculated one from the Alexandria database"}, "values": {"filled_shells": {"Pa 6d": {"electrons_per_atom": 2.7, "centre_eV": null, "lower_mark_eV": null, "upper_mark_eV": -1.5}, "Pa 5f": {"electrons_per_atom": 1.8, "centre_eV": -1.2, "lower_mark_eV": -3.2, "upper_mark_eV": -0.1}, "Te 5s": {"electrons_per_atom": 1.7, "centre_eV": -11.17, "lower_mark_eV": -11.8, "upper_mark_eV": -9.4}, "Te 5p": {"electrons_per_atom": 4.4, "centre_eV": -2.8, "lower_mark_eV": -4.5, "upper_mark_eV": -1.2}}, "shares_within_0.3_eV_of_the_valence_band_top_percent": {"Pa 5f": 91, "Te 5p": 5, "Pa 6d": 3, "the rest": 1}, "shares_within_0.3_eV_of_the_conduction_band_bottom_percent": {"Pa 5f": 82, "Pa 6d": 12, "Te 5p": 4, "the rest": 2}, "shares_of_the_highest_filled_state_percent": {"Pa 5f": 81, "Te 5p": 11, "Pa 6d": 6, "the rest": 1}, "shares_of_the_lowest_empty_state_percent": {"Pa 5f": 66, "Pa 6d": 27, "Te 5p": 3, "Te 5s": 1, "the rest": 4}, "other_spins_edge_below_the_valence_band_top_eV": 0.49, "other_spins_edge_above_the_conduction_band_bottom_eV": 0.41, "top_and_bottom_have_opposite_spins": false}, "ground_state": {"method": "r²SCAN+rVV10", "program": "our DFT code", "energy_above_hull_meV_per_atom": 34, "magnetic_order": "ferromagnetic", "kind_of_order_is_decided_in_this_method": false}, "notes_on_the_results": {"notes": ["Part of Pa 6d lies far down, among the s bands, which pull its lower mark down to −11.1 eV, and can pull its centre too, which comes out at −4.01 eV, so neither is given as a value.", "The remaining notes are on the crystal's structure and ground state.", "The magnetic order is undecided, since the lowest states are too close to rank with confidence.", "In r²SCAN+rVV10, a gap as narrow as this crystal's is often half the real one, or less."]}, "run_times": {"this_property": ["Our DFT code, r²SCAN+rVV10 single point with density of states (18 atoms, 5×5×5 k-mesh, 448-point k-mesh for the density of states, spin-polarised): 6.5 min on 16 vCPUs (Intel Xeon)."]}}